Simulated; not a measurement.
{"title": "Selective deposition: MoCl₅ [molybdenum pentachloride] on a layer of the inhibitor aniline on bare RuO₂(110)", "layer": {"each_molecule_binds_by": "aniline → C₆H₆N* + H*", "molecules_in_the_full_cell": 2, "molecules_per_nm2": 1.7, "note": "The layer is taken as given here, whether or not it would form and last at a process's temperature."}, "notation": "A star marks what is bound to the surface, and an inhibitor's group is written as its formula in square brackets.", "series": [{"series": "Selective deposition: MoCl₅ [molybdenum pentachloride] on a layer of aniline on each surface", "what_changes": "the surface"}, {"series": "Selective deposition: each precursor on a layer of aniline on bare RuO₂(110)", "what_changes": "the precursor"}, {"series": "Selective deposition: MoCl₅ [molybdenum pentachloride] on a layer of each inhibitor on bare RuO₂(110)", "what_changes": "the inhibitor"}], "method": {"slab": "The slab was cut from the bulk crystal, with 3 trilayers. The lowest is held at the bulk's places. Learned potentials proposed the layer's packing. For this record DFT relaxed all but the 36 held atoms of the slab's 136 (Ru₃₆C₁₂H₁₄N₂O₇₂), in a periodic cell of 11.25 by 11.25 Å at 112° (1.18 nm²) that is 27.5 Å high. Those atoms and that height are the full layer's.", "dft": "Plane-wave PAW DFT, with a cutoff of 540 eV (around which the plane waves fade out), a 2×2 mesh of k-points shifted from Γ by 0.5 and 0.5 of a step, Gaussian smearing of 0.2 eV and a dipole correction. Each gas is one molecule in a box, at the same cutoff. Structures were converged on r²SCAN+rVV10's own forces, to 0.05 eV/Å, or at worst 0.1, unless a doubt says otherwise, by our optimiser, in which a learned potential only chooses the next point. Each energy is then a single point with a search for lower electronic states, magnetic ones included. That search keeps the slab's magnetic order. The values in optB88-vdW and rev-vdW-DF2 are such single points on r²SCAN+rVV10's structures, and not those methods' own minima or saddles.", "search": "The structures were proposed by the potential PET-MAD (PET-MAD-S 1.6, learned from r²SCAN without spin), with D3(BJ) added. For binding, the whole precursor was dropped on the layer from up to 32 starts, and the lowest were briefly annealed with the layer. A reaction's own start counts as bound too, unless the potential's way in to it has a hump that would hinder it. A lower start behind such a hump is noted, or listed as a reaction if it binds by over 1.8 eV. Each search's energies count from the lowest, in DFT, of a few forms of the layer alone, among them any lower one that it had itself made. These reactions were searched, unless a note says otherwise: up to three sorts with the face itself, at the roomiest places that the layer leaves, and the likeliest of a few sorts of attack on the inhibitor. For each, the precursor was lowered into the layer from up to 32 starts, held with its bonds half made, and annealed. The lowest structures were climbed to saddles, or scanned along those bonds. Where the top was low, the precursor was also drawn back out by stages, to look for a higher point on its way in. DFT then converged the best path's top and its products, but didn't follow the path between them. A saddle has a negative curvature in DFT along the reacting bonds, and may have soft unstable motions besides. Where none was reached, the top is a structure that springs held, without the springs' energy, which can lie above or below the true saddle. Where the way in has a top too, the values are for the one whose free energy at 500 K is estimated to be higher, and each rate takes whichever is higher by its own method and temperature. A second learned potential also annealed some of the best structures, and its structure is used where DFT found that clearly lower. A lower pose or path, or another reaction altogether, may exist.", "warnings": "The optimiser's points go through the program's interface for dynamics, which can warn of a trajectory's energy whenever the search jumps to an unrelated structure. A real change of electronic state at a given structure shows against its single point, and is then listed as a doubt.", "states": "All of these are r²SCAN+rVV10's, unless a key names another method. An atom's number is its place in the cell, and a bonded neighbour is any atom within about 1.3 times the sum of the covalent radii, which at a saddle can be a mere contact. Energies count from the surface before the step, with any arriving gas far away. Atoms' moments are Hirshfeld's. The dipole is the whole cell's, and is positive where its positive end is on top. The room above a site is the mean distance to the inhibitors' nearest heavy atom from points 1.5, 3 and 4.5 Å above it, each counted up to 6 Å. Positions are those of the precursor and the atoms that hold it, with the vacuum along +z.", "rates": "Rates are by transition-state theory, from each named method's energies on r²SCAN+rVV10's structures, with a value for each temperature. The spread is the range of the methods' logarithms. rev-vdW-DF2 and optB88-vdW are close kin, so their agreement shows little. Gases are ideal, with their translation, rigid rotation, symmetry number and spin. Vibrations from the clean face are r²SCAN+rVV10's harmonic ones for the same sort of state without the inhibitor, so they leave out any entropy that crowding takes. Estimated vibrations come from a rule of ours, which turns a gas's rigid motions into soft vibrations and is fitted to calculated ones, so their prefactors are only typical ones. On 919 calculated states, most of them outside that fit, it misses the free energy's thermal part by 12% on average (about 13-fold in a rate at 280 °C), and by far more with bulky ligands, so it's shifted to match a like calculated state where there is one. Every site is taken to cover 0.2 nm², to match the calculated one, to ignore its neighbours and to trap each molecule that strikes it while it's empty. Desorption follows from that by detailed balance. “At once” marks a constant over kT/h, about 10¹³ s⁻¹, where this theory fails and no spread is given. A reaction's rate is how fast an unreacted site is converted for good, if that were its only reaction. A product can fall back until its by-product leaves, or until a further step uses it up, which is assumed to take a second. Only the time that a site spends unreacted is counted, so a rate can exceed that step's. A reaction with no barrier, whose product lies below the bound molecule, is taken straight from the gas, with no wait as that molecule, so its rate is an upper limit. The rate includes the wait for a molecule, so it can't exceed the collisions, and methods that all reach that limit may still differ on the barrier. Tunnelling, other conformers and a weakly bound molecule's free gliding are left out, so the spread isn't the whole error. These are single steps on an ideal face, and not rates of growth."}, "known_errors": ["This method's transition states missed our check against measurements: r²SCAN+rVV10 put 18 of 19, mostly of small molecules on silicon and metals, lower against the gas than experiments do, and was off by 0.38 eV on average (76% of their mean size, or 3.7 decades in a rate at 250 °C), and rev-vdW-DF2 by 0.30 eV (59%). A second check judged r²SCAN+rVV10's mean errors by pass marks that we fixed beforehand. Its measurements are mostly of small molecules, and its desorptions mostly of weakly bound ones, near 200 K. The 55 free-energy barriers to desorption from metals were 22% off, mostly too high, which passes, but is no better than guessing one value for all (rev-vdW-DF2 was 30% off, mostly too low, and misses). Without Au and Ag r²SCAN+rVV10's error is 32%, which would miss. The 31 on bare oxides and graphite were 18% off, which passes (rev-vdW-DF2 was 29% off, and misses). The 20 prefactors of desorption were 1.5 decades off, mostly too high, which only just passes, but is no better than guessing one value for all. The 16 free-energy barriers to a first reaction on metals were 26% off, mostly too low, which misses (rev-vdW-DF2 was 26% off, mostly too low, and misses). The 14 free-energy barriers to a layer's decomposition on metals were 51% off, mostly too high, which misses, and is no better than guessing one value for all (rev-vdW-DF2 was 50% off, and misses). The worst was four times too high, in a perfect layer that left its fragments no free site, and 3 more layers gave no value. The 10 chances that a precursor reacts at a collision were 4.2 decades off, too high in 8, which misses, and is no better than guessing one value for all (rev-vdW-DF2 was 4.0 decades off, too high in 8, and misses). About half of those references are our estimates from the dose that saturates a face, whereas the calculation is for its best site. The 12 chances that H₂ or CH₄ reacts at a collision with a metal were 1.6 decades off, too high in 12, which passes (rev-vdW-DF2 was 1.0 decades off, too high in 10, and passes). The 43 full layers' densities were 27% off, which misses. On metals the outcome was right for 42 of 43 molecules that react on heating, and 18 of 27 that leave whole, which misses. Another 5 of its slowest cases hadn't ended. No rate was checked for a precursor of Mo, Ru or Hf, on a native oxide, or for any precursor on a layer.", "The layer is one packing in a small periodic cell, on an ideal slab, and a missing molecule repeats in every cell. A real layer has a range of gaps, and boundaries and dirt, and can spread aside to make room. A co-reactant can also change it, as by hydrolysing a silane's remaining ligands. So these numbers don't say whether a real film grows. No barrier in a layer has been checked against a measurement.", "Forty cases on layers were searched again, from another seed and with twice the effort. In r²SCAN+rVV10, 76 bound states moved by 0.06 eV on average (5% of the binding), and three were lower by 0.2 to 0.9 eV. 126 reactions' tops moved by 0.15 eV (13% of their mean distance from the gas's level): 12 were lower by 0.2 to 1.3 eV, and 14 higher by 0.2 to 1.0. So the fastest rate at 250 °C moved over a hundredfold on 17 of 75 faces. Both searches share their potentials and their rules for sites, and can miss the same path.", "Outside the rates, energies are electronic ones, extrapolated to no smearing, with no zero-point, thermal or entropy terms and no spin–orbit coupling. They hold for this slab and coverage, and the slab's size wasn't varied for this case.", "These are calculated steps on ideal slabs, and no forecast of whether or where a film grows, even where the methods agree. A rule that we built on such steps called 22 of 50 published cases of selective deposition rightly (44%), where always saying “no selectivity” gets 25."], "on_the_full_layer": {"the_layer_alone": {"room_above_the_roomiest_site_Å": 4.5, "moments_muB": {"cell": 8.61}, "work_function_eV": 4.57, "cell's_moment_by_method_muB": {"r²SCAN+rVV10": 8.6, "rev-vdW-DF2": 4.4, "optB88-vdW": 4.7}, "dipole_e_Å": 0.8}, "binding": {"value": {"quantity": "adsorption energy of the whole precursor, which is negative where it binds", "eV": {"r²SCAN+rVV10": -2.9, "optB88-vdW": -2.83, "rev-vdW-DF2": -2.53}, "agreement": "The slab's 3 methods with dispersion agree on the sign, and span 0.37 eV, or 13% of r²SCAN+rVV10's value."}, "held_by": "bonding of its Mo to the face's O, bonding of its Cl to the face's Ru and hydrogen bonding of its Cl to an inhibitor's H", "shortest_distances_Å": {"its Cl to an inhibitor's H": 1.95, "its Cl to the face's Ru": 2.46, "its Mo to the face's O": 1.8}, "height_of_its_Mo_above_the_undisturbed_layer's_highest_heavy_atom_Å": -0.8, "bader_charge_of_the_bound_molecule_e": -0.47, "notes": ["In optB88-vdW the atoms' moments differ much from r²SCAN+rVV10's in the bound precursor and the layer alone.", "In rev-vdW-DF2 the atoms' moments differ much from r²SCAN+rVV10's in the bound precursor and the layer alone."]}, "reactions": [{"sort": "scission of its Mo–Cl bond", "equation": "MoCl₅ → MoCl₄* + Cl*"}], "not_searched": ["No further reaction was searched, since in the learned potential the precursor reacts freely with the face itself."], "rates": {"celsius": [250, 400, 550], "gas_pressure_Pa": 10, "log10_collisions_with_a_site_per_second": [4.1, 4.1, 4.0], "the_whole_molecule": {"vibrations": "estimated", "entropy_of_adsorption_J_per_mol_K_at_400_C_and_1_bar": -205, "desorption": {"log10_prefactor_per_second_at_400_C": 18.6, "arrhenius_activation_energy_eV_at_400_C": {"r²SCAN+rVV10": 2.82, "rev-vdW-DF2": 2.45, "optB88-vdW": 2.75}, "log10_rate_constant_per_second": {"r²SCAN+rVV10": [-8.5, -2.5, 1.3], "rev-vdW-DF2": [-5.0, 0.3, 3.6], "optB88-vdW": [-7.9, -2.0, 1.8], "spread": [3.5, 2.8, 2.3]}}, "log10_share_of_sites_taken_if_it_did_not_react": {"r²SCAN+rVV10": [0.0, 0.0, 0.0], "rev-vdW-DF2": [0.0, 0.0, -0.1], "optB88-vdW": [0.0, 0.0, 0.0], "spread": [0.0, 0.0, 0.1]}}, "reactions": [{"equation": "MoCl₅ → MoCl₄* + Cl*"}]}}, "on_the_layer_with_one_molecule_missing": {"the_layer_alone": {"room_above_the_roomiest_site_Å": 5.2, "moments_muB": {"cell": 9.49}, "work_function_eV": 4.92, "cell's_moment_by_method_muB": {"r²SCAN+rVV10": 9.5, "rev-vdW-DF2": 5.2, "optB88-vdW": 5.7}, "dipole_e_Å": 0.57}, "binding": {"origin": "It was proposed on the full layer, and DFT began from that layer's structures less the missing molecule, since the search here had found nothing as low.", "value": {"quantity": "adsorption energy of the whole precursor, which is negative where it binds", "eV": {"r²SCAN+rVV10": -2.68, "optB88-vdW": -2.71, "rev-vdW-DF2": -2.47}, "agreement": "The slab's 3 methods with dispersion agree on the sign, and span 0.24 eV, or 9% of r²SCAN+rVV10's value."}, "held_by": "bonding of its Mo to the face's O, bonding of its Cl to the face's Ru and hydrogen bonding of its Cl to an inhibitor's H", "shortest_distances_Å": {"its Cl to an inhibitor's H": 1.92, "its Cl to the face's Ru": 2.42, "its Mo to the face's O": 1.85}, "height_of_its_Mo_above_the_undisturbed_layer's_highest_heavy_atom_Å": -0.7, "bader_charge_of_the_bound_molecule_e": -0.29, "notes": ["In optB88-vdW the atoms' moments differ much from r²SCAN+rVV10's in the bound precursor and the layer alone.", "In rev-vdW-DF2 the atoms' moments differ much from r²SCAN+rVV10's in the bound precursor and the layer alone."], "notes_on_the_results": {"doubts": ["The precursor binds less strongly here than on the full layer. That layer's pose was tried here too, less the missing molecule, and did worse than there."]}}, "reactions": [{"sort": "scission of its Mo–Cl bond", "equation": "MoCl₅ → MoCl₄* + Cl*", "outcome": "DFT converged a saddle. On the way in between the inhibitors, the potential found no hump that lay above both its own top of the reaction and a level 1.1 eV under the gas. That top lies below the bound precursor, so no barrier from there was found.", "doubts": ["Some of these results are doubtful; see the notes after them."], "values": [{"quantity": "energy of the saddle, from the layer and the gas apart", "eV": {"r²SCAN+rVV10": -3.1, "optB88-vdW": -3.2, "rev-vdW-DF2": -2.93}, "agreement": "The slab's 3 methods with dispersion agree on the sign, and span 0.27 eV, or 9% of r²SCAN+rVV10's value."}, {"quantity": "that top less the same reaction's on the clean face, each from its own reactants apart, in its own cell and at its own best site, which needn't be the same one", "eV": {"r²SCAN+rVV10": -0.87, "optB88-vdW": -1.01, "rev-vdW-DF2": -0.94}, "agreement": "The slab's 3 methods with dispersion agree on the sign, and span 0.14 eV, or 16% of r²SCAN+rVV10's value."}, {"quantity": "reaction energy with all the products on the surface, from the layer and the gas apart", "eV": {"r²SCAN+rVV10": -3.42, "optB88-vdW": -3.75, "rev-vdW-DF2": -3.55}, "agreement": "The slab's 3 methods with dispersion agree on the sign, and span 0.33 eV, or 10% of r²SCAN+rVV10's value."}], "notes": ["In optB88-vdW the atoms' moments differ much from r²SCAN+rVV10's in the reaction's top, the products on the surface and the layer alone.", "In rev-vdW-DF2 the atoms' moments differ much from r²SCAN+rVV10's in the reaction's top, the products on the surface and the layer alone."], "states": [{"state": "the reaction's top", "energy_eV": -3.1, "lengths_Å": {"Mo123–Cl125": 2.62, "Mo123–O107": 3.02, "Cl125–Ru80": 2.43}, "height_of_its_Mo_above_the_undisturbed_layer's_highest_heavy_atom_Å": -1.1, "bonded_neighbours_Å": {"Ru80": "O68 1.91, O101 1.98, O91 1.98, O102 1.99, O92 1.99, Cl125 2.43", "O107": "Ru88 1.87, Ru89 1.98", "Mo123": "O108 1.84, Cl124 2.25, Cl126 2.28, Cl128 2.29, Cl125 2.62", "Cl125": "Ru80 2.43, Mo123 2.62"}, "bader_charges_e": {"Ru80": 1.76, "O107": -0.85, "Mo123": 2.12, "Cl125": -0.55}, "moments_muB": {"cell": 9.72, "Ru80": -0.95, "O107": 0.34, "Mo123": 0.99, "Cl125": -0.01}, "work_function_eV": 5.46, "dipole_e_Å": 0.23}, {"state": "the products on the surface", "energy_eV": -3.42, "lengths_Å": {"Mo123–Cl125": 3.88, "Mo123–O107": 1.9, "Cl125–Ru80": 2.34}, "height_of_its_Mo_above_the_undisturbed_layer's_highest_heavy_atom_Å": -1.5, "bonded_neighbours_Å": {"Ru80": "O68 1.93, O101 1.98, O102 1.98, O91 1.99, O92 1.99, Cl125 2.34", "O107": "Mo123 1.90, Ru88 1.98, Ru89 2.02", "Mo123": "O107 1.90, O108 2.07, Cl126 2.28, Cl124 2.28, Cl128 2.35, Cl127 2.91", "Cl125": "Ru80 2.34"}, "bader_charges_e": {"Ru80": 1.8, "O107": -0.97, "Mo123": 2.15, "Cl125": -0.51}, "moments_muB": {"cell": 7.32, "Ru80": -1.07, "O107": 0.08, "Mo123": -0.78, "Cl125": -0.1}, "work_function_eV": 5.8, "dipole_e_Å": 0.0}], "notes_on_the_results": {"doubts": ["Its saddle wasn't followed down to the reactants and the products.", "Bonds that the equation doesn't show have changed in the reaction's top (Ru81–C111 and Mo123–Cl127 parted), and its energy includes that.", "The program warned of the electronic state or energy of the products on the surface (changed order).", "Bonds that the equation doesn't show have changed in the products on the surface (Ru81–C111 and Mo123–Cl127 parted), and its energy includes that."]}}, {"sort": "the reaction of a pose as DFT relaxed it", "equation": "MoCl₅ → its products* (Mo–Cl parted)", "outcome": "A pose that the learned potential had reached from the gas, with springs keeping the precursor whole, reacted as DFT relaxed it. No barrier before that pose was searched for.", "values": [{"quantity": "reaction energy with all the products on the surface, from the layer and the gas apart", "eV": {"r²SCAN+rVV10": -3.32, "optB88-vdW": -3.44, "rev-vdW-DF2": -3.21}, "agreement": "The slab's 3 methods with dispersion agree on the sign, and span 0.23 eV, or 7% of r²SCAN+rVV10's value."}], "notes": ["In optB88-vdW the atoms' moments differ much from r²SCAN+rVV10's in the products on the surface and the layer alone.", "In rev-vdW-DF2 the atoms' moments differ much from r²SCAN+rVV10's in the products on the surface and the layer alone."], "states": [{"state": "the products on the surface", "energy_eV": -3.32, "height_of_its_Mo_above_the_undisturbed_layer's_highest_heavy_atom_Å": -1.1, "bonded_neighbours_Å": {"Mo123": "O106 1.88, Cl128 2.28, Cl124 2.31, Cl125 2.37, Cl127 2.48, Cl126 2.74"}, "bader_charges_e": {"Mo123": 2.13}, "moments_muB": {"cell": 10.13, "Mo123": 0.91}, "work_function_eV": 5.76, "dipole_e_Å": 0.03}], "positions_Å": {"the products on the surface": "Ru82 1.76 2.66 13.46; Ru83 4.36 0.93 13.52; O106 3.48 5.05 14.90; Mo123 3.64 4.02 16.46; Cl124 3.16 3.02 18.48; Cl125 2.54 5.90 17.38; Cl126 4.47 1.46 15.93; Cl127 1.52 2.87 15.85; Cl128 5.67 4.69 17.25"}}], "not_searched": ["No further reaction was searched, since in the learned potential the precursor reacts freely with the face itself."], "rates": {"celsius": [250, 400, 550], "gas_pressure_Pa": 10, "log10_collisions_with_a_site_per_second": [4.1, 4.1, 4.0], "the_whole_molecule": {"vibrations": "estimated", "entropy_of_adsorption_J_per_mol_K_at_400_C_and_1_bar": -205, "desorption": {"log10_prefactor_per_second_at_400_C": 18.6, "arrhenius_activation_energy_eV_at_400_C": {"r²SCAN+rVV10": 2.59, "rev-vdW-DF2": 2.38, "optB88-vdW": 2.62}, "log10_rate_constant_per_second": {"r²SCAN+rVV10": [-6.4, -0.8, 2.7], "rev-vdW-DF2": [-4.4, 0.8, 4.0], "optB88-vdW": [-6.7, -1.0, 2.5], "spread": [2.3, 1.8, 1.5]}}, "log10_share_of_sites_taken_if_it_did_not_react": {"r²SCAN+rVV10": [0.0, 0.0, 0.0], "rev-vdW-DF2": [0.0, 0.0, -0.3], "optB88-vdW": [0.0, 0.0, 0.0], "spread": [0.0, 0.0, 0.3]}}, "reactions": [{"equation": "MoCl₅ → MoCl₄* + Cl*", "vibrations": "from the clean face and estimated", "over_its_transition_state_from_the_bound_molecule": {"log10_rate_constant_per_second": {"r²SCAN+rVV10": ["at once", "at once", "at once"], "rev-vdW-DF2": ["at once", "at once", "at once"], "optB88-vdW": ["at once", "at once", "at once"]}}, "log10_rate_per_site_per_second_if_it_were_the_only_reaction": {"r²SCAN+rVV10": [4.1, 4.1, 4.0], "rev-vdW-DF2": [4.1, 4.1, 4.0], "optB88-vdW": [4.1, 4.1, 4.0], "spread": [0.0, 0.0, 0.0]}}, {"equation": "MoCl₅ → its products* (Mo–Cl parted)", "note": "No barrier was found on the path to its product, so its rate is an upper limit.", "vibrations": "estimated", "log10_chance_that_a_colliding_molecule_reacts_before_it_leaves": {"r²SCAN+rVV10": [0.0, 0.0, 0.0], "rev-vdW-DF2": [0.0, 0.0, 0.0], "optB88-vdW": [0.0, 0.0, 0.0], "spread": [0.0, 0.0, 0.0]}, "log10_rate_per_site_per_second_if_it_were_the_only_reaction": {"r²SCAN+rVV10": [4.1, 4.1, 4.0], "rev-vdW-DF2": [4.1, 4.1, 4.0], "optB88-vdW": [4.1, 4.1, 4.0], "spread": [0.0, 0.0, 0.0]}}]}}, "notes_on_the_results": {"doubts": ["This slab's lowest state is magnetic in r²SCAN+rVV10, and more weakly so in RPBE, which wasn't checked against a measurement."]}, "run_times": ["annealing of the layer with the learned potential PET-MAD and D3(BJ), 2 runs (122 to 136 atoms): 217 to 329 s each on 16 vCPUs (AMD EPYC).", "search for the precursor's poses on the layer with the learned potential PET-MAD and D3(BJ), 2 runs (128 to 142 atoms): 480 to 622 s each on 16 vCPUs (Intel Xeon).", "search for the precursor's reaction in the layer with the learned potential PET-MAD and D3(BJ), 2 runs (128 to 142 atoms): 1,684 to 1,804 s each on 16 vCPUs (Intel Xeon).", "r²SCAN+rVV10 relaxation of a molecule in the DFT code, with the learned potential PET-MAD choosing the steps (6 atoms): 104 s on 8 vCPUs (AMD EPYC).", "r²SCAN+rVV10 single point of a molecule in the DFT code, with a search for lower electronic states (6 atoms): 59 s on 8 vCPUs (AMD EPYC).", "r²SCAN+rVV10 relaxation, with the learned potential PET-MAD choosing the steps, 12 runs (122 to 142 atoms): 318 to 1,663 s each on 16 vCPUs (AMD EPYC, Intel Xeon).", "anneals by molecular dynamics, and relaxations with a learned potential, and not DFT, 5 runs (128 to 142 atoms): 44 to 117 s each on one shared H100.", "r²SCAN+rVV10 single point, with a search for lower electronic states, 10 runs (122 to 142 atoms): 401 to 1,975 s each on 16 vCPUs (AMD EPYC, Intel Xeon).", "r²SCAN+rVV10 search for a saddle in the DFT code, with the learned potential PET-MAD choosing the steps, 2 runs (128 to 142 atoms): 2,149 to 6,431 s each on 16 vCPUs (Intel Xeon).", "rev-vdW-DF2 single point, with a search for lower electronic states, 10 runs (122 to 142 atoms): 418 to 2,719 s each on 16 vCPUs (AMD EPYC, Intel Xeon).", "optB88-vdW single point, with a search for lower electronic states, 10 runs (122 to 142 atoms): 345 to 1,264 s each on 16 vCPUs (AMD EPYC, Intel Xeon).", "rev-vdW-DF2 single point of a molecule in the DFT code, with a search for lower electronic states (6 atoms): 35 s on 8 vCPUs (AMD EPYC).", "optB88-vdW single point of a molecule in the DFT code, with a search for lower electronic states (6 atoms): 36 s on 8 vCPUs (AMD EPYC)."]}